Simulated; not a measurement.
{"formula": "Zn2Ti3O8", "space_group": "P4_332", "property": "point defect", "of": {"defect": "F on O's site", "site": ["O", "24e", 0.1071, 0.1397, 0.3911]}, "method": {"name": "HSE06 supercell at one k-point, with the atoms held where r²SCAN left them after a search in PBEsol, and corrected for its size", "program": "VASP 6.6.1, with our DFT code for the band gap and the permittivities, and pydefect 0.10.1 for the correction", "known_error": "Twenty donors' levels were 0.13 eV from measured ones on average, but the eight deeper than 0.1 eV were 0.3 off and the worst 1.2."}, "notes": ["Only the nearest neighbours are listed, so longer bonds may be left out.", "In such a compound of Ti, HSE06's gap may be too wide as well as too narrow, and the levels' depths err with it.", "The remaining notes are on the crystal's structure and ground state.", "In a wide-gap oxide of Ti, V, Nb, Ta, Mo or W, the gap in r²SCAN is typically 0 to 15% below the measured edge of absorption, by our tests."], "caution": "Some of these results are doubtful; see the notes after them.", "structure": {"cell": {"a": 8.375}, "sites": [["Zn", "8c", 0.2565, 0.2565, 0.2565], ["Ti", "12d", 0.125, 0.3628, 0.8872], ["O", "8c", 0.3916, 0.3916, 0.3916], ["O", "24e", 0.1071, 0.1397, 0.3911]], "relaxed_in": "r²SCAN", "starting_structure": "a calculated one from the Open Quantum Materials Database"}, "values": {"host_band_gap_eV": 4.42, "stable_charges": [1, 0], "further_charges_may_be_stable": true, "transition_levels": [{"charges": "+1/0", "above_valence_band_eV": 3.88, "below_conduction_band_eV": 0.54}]}, "ground_state": {"method": "r²SCAN", "program": "our DFT code", "energy_above_hull_meV_per_atom": 0, "magnetic_order": "none"}, "notes_on_the_results": {"notes": ["Charges from +1 to −1 were calculated, in a supercell of 104 atoms whose images lie 11.8 Å apart. There, at one mean-value k-point, away from Γ, VASP relaxed eleven defect structures with PBEsol, and then, with r²SCAN, the best at each charge that the defect held. A relaxation stops, often at its first step in the second functional, once it is predicted to gain under 4 meV more in the first or 8 meV in the second, and that gain is counted. One that runs out of steps may have up to 50 meV left. The size correction (after Kumagai and Oba) uses a static permittivity of 23. Of two sites it is on the one that is lowest at a charge of +1, by 0.06 eV in PBEsol. Its other charges were started only there, and on another site its levels may differ.", "VASP then ran HSE06 on two of the defect's structures and on the perfect cell, with the atoms held. Those are the states that were stable in r²SCAN or might become so, and the hybrid hasn't tested any other charge. The valence-band top is the perfect cell's highest level, moved by r²SCAN's step from its k-point to the true top, and the gap of 4.4 eV is HSE06's by our DFT code.", "As the Fermi level rises through the gap, the defect's charge goes from +1 to 0. (+1/0) lies 3.88 eV above the valence-band top and 0.54 eV below the conduction-band bottom. No negative state was found to be stable in the gap (but no starting structure put a second electron into the first one's distortion).", "Counting from the valence-band top, the study from r²SCAN's energies, in the same gap, has (+1/0) at 3.87 eV. That study's energy at a charge of 0 isn't plain r²SCAN's, whose self-interaction tends to spread a carrier. The trapped electron's energy is taken from its orbital, as calculated in the same structure without that carrier.", "At a charge of +1, it has 1 Zn at 2.07 Å and 2 Ti at 2.07 to 2.21 Å, where O had 2 Ti at 1.86 to 1.99 Å and 1 Zn at 1.95 Å. At a charge of 0, with one unpaired electron and 86% of the atoms' spin on one Ti, it has 1 Zn at 2.03 Å and 2 Ti at 2.07 to 2.18 Å, where O had 2 Ti at 1.86 to 1.99 Å and 1 Zn at 1.95 Å.", "With self-interaction taken out, the study in r²SCAN traps an electron 0.55 eV from the conduction-band bottom, at a charge of 0. Methods can differ by half an eV or more on such a carrier, even on one structure.", "At a charge of −1 the extra electrons spread widely from each of the search's usual starting structures that settled in PBEsol, whose conduction band lies too low. So four distorted starting structures were relaxed again at a k-point where that band lies 0.22 eV higher. None gave a settled structure with those electrons localised in the gap. A DX centre isn't ruled out.", "The remaining notes are on the crystal's structure and ground state.", "Learned potentials relaxed some other structures of this formula and put them higher, and DFT didn't calculate them, so one may still be lower."]}, "run_times": {"this_property": ["Our DFT code, r²SCAN single point (52 atoms, 3×3×3 k-mesh): 46 s on 4 vCPUs (Intel Xeon Platinum 8259CL).", "Our DFT code, HSE06 single point with band energies (52 atoms, 3×3×3 k-mesh, bands at 1 k-point): 3.3 min on 32 vCPUs (AMD EPYC).", "Our DFT code, r²SCAN single point with band energies (52 atoms, 32 k-points, bands at 4 k-points): 13 s on 16 vCPUs (AMD EPYC).", "Our DFT code, r²SCAN DFPT Γ-point phonons, permittivity and Born charges with their ground state (52 atoms, 3×3×3 k-mesh, further k-points of its own for the field's response): 6.8 min on 4 vCPUs (AMD EPYC 9R45).", "pydefect, finite-size charge corrections, 17 runs: 2 to 4 s each on 4 vCPUs (AMD EPYC), summing to 43 s.", "Its runs, timed or not, include those on the perfect crystal, and the semilocal search for the defect's structures."]}}